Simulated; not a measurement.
{"formula": "MgS", "space_group": "F-43m", "property": "relaxed structure and ground state", "method": {"name": "PBE+D3", "program": "dft", "in_general": "The crystal is relaxed with density functional theory in a plane-wave PAW code, using PBE+D3, with spin. That is PBE, a GGA functional, with the D3(BJ) correction for dispersion forces. DFT starts from a learned potential's guess (PET-MAD or PET-OMat) where that lies near the starting structure, and from the starting structure too where the guess goes far. A few collinear magnetic orders are tried wherever a moment survives, and the relaxation keeps the starting symmetry unless such an order lowers it. All this is at 0 K, for perfectly ordered crystals, without zero-point energy, spin–orbit coupling or a Hubbard U."}, "structure": {"cell": {"a": 5.627}, "sites": [["Mg", "4a", 0, 0, 0], ["S", "4c", 0.25, 0.25, 0.25]], "relaxed_in": "PBE+D3", "starting_structure": "a calculated one from the Open Quantum Materials Database", "before_relaxation": {"space_group": "F-43m", "cell": {"a": 5.68}, "sites": [["Mg", "4a", 0, 0, 0], ["S", "4c", 0.25, 0.25, 0.25]]}}, "values": {"volume_Å3_per_atom": 22.27, "density_g_per_cm3": 2.1, "formation_energy_eV_per_atom": -1.455, "band_gap_eV": 3.56, "least_direct_gap_eV": 3.56, "magnetic_order": "none"}, "notes_on_the_results": {"notes": ["Relaxed MgS: space group F-43m, 2 atoms in the primitive cell, 22.27 Å³ per atom, 2.10 g/cm³", "Neighbours: Mg has 4 S at 2.44 Å [MgS₄ tetrahedron]. S has 4 Mg at 2.44 Å. The shortest Mg–Mg distance is 3.98 Å.", "Formation energy: −1.455 eV per atom, from hcp Mg (space group P6_3/mmc) and orthorhombic S₈ (space group Fddd).", "Magnetism: no moments survive from a start with parallel spins.", "Band gap (PBE+D3): 3.56 eV, direct, at Γ."]}, "run_times": {"this_calculation": ["PBE+D3 single point, 2 runs (2 atoms): 3 s (6×6×6 k-mesh, spin-polarised) and 3 s (1,024 k-points) on 4 vCPUs (AMD EPYC).", "PBE+D3 relaxation (2 atoms, 6×6×6 k-mesh, 5 steps): 4 s on 4 vCPUs (AMD EPYC).", "PBE+D3 single point with band energies, 2 runs (2 atoms, 6×6×6 k-mesh): 3 s (bands at 68 k-points) and 3 s (bands at 9 k-points) on 4 vCPUs (AMD EPYC).", "s-dftd3, D3 dispersion energies at several volumes (2 atoms): 1 s on 4 vCPUs (AMD EPYC).", "Together these used 68 vCPU-seconds."]}}